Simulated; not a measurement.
{"formula": "Np(SeO3)2", "space_group": "P2_1/c", "property": "band gap", "method": {"name": "HSE06, without phonons or spin–orbit coupling", "program": "dft", "known_error": "We have no test on such magnets, and in our tests on four magnetic dioxides of actinides HSE06 missed the measured gap by 0.3 eV on average."}, "notes": ["The least direct gap is taken within one spin.", "Spin–orbit coupling, which is left out, splits a partly filled f shell, and may change this gap markedly.", "Coordinates of k are in the reciprocal axes of the conventional cell.", "The remaining notes are on the crystal's structure and ground state.", "A partly filled 5f shell has several states in r²SCAN, and a calculation can end in one that is up to 0.1 eV per atom above the lowest, with another gap and another ranking of the magnetic orders.", "The ground state's moments on neptunium are the spins alone, without the orbital moments that spin–orbit coupling brings. The real moments on neptunium, and their order, may be quite different, or they may vanish.", "r²SCAN puts the filled 5f levels of neptunium too high and the empty ones too low, so the real gap may be much wider than r²SCAN's, as it was by 1.5 to 2 eV in our tests of three dioxides.", "r²SCAN can choose the wrong magnetic order, or give one to a crystal that really has none."], "structure": {"cell": {"a": 7.027, "b": 10.756, "c": 8.663, "beta": 125.71}, "sites": [["Np", "4e", 0.2454, 0.0976, 0.4896], ["Se", "4e", 0.1947, 0.7164, 0.9321], ["Se", "4e", 0.2853, 0.0733, 0.0718], ["O", "4e", 0.009, 0.6021, 0.916], ["O", "4e", 0.0512, 0.7428, 0.2018], ["O", "4e", 0.1512, 0.0846, 0.1828], ["O", "4e", 0.3878, 0.6057, 0.9569], ["O", "4e", 0.4131, 0.2176, 0.1227], ["O", "4e", 0.4707, 0.016, 0.782]], "relaxed_in": "r²SCAN", "starting_structure": "a measured one from the Crystallography Open Database"}, "values": {"band_gap_eV": 3.47, "gap_type": "indirect", "valence_top_at": "zone-boundary point k = (0, 0.5, 0.5)", "conduction_bottom_at": "Γ", "least_direct_gap_eV": 3.51, "least_direct_gap_at": "Γ", "band_gap_with_spin_orbit_eV": null}, "ground_state": {"method": "r²SCAN", "program": "dft", "energy_above_hull_meV_per_atom": 0, "band_gap_eV": 1.39, "band_gap_with_spin_orbit_eV": 1.31, "magnetic_order": "ferromagnetic"}, "notes_on_the_results": {"notes": ["Both edges belong to the majority spin.", "HSE06 with spin–orbit coupling isn't set up here for magnets. The change that the coupling makes in r²SCAN would leave a gap of 3.39 eV, but what it does to this partly filled shell there needn't hold in HSE06.", "The remaining notes are on the crystal's structure and ground state.", "An estimate puts this formula's other structure higher. It rests on a stored DFT result in the DFT code's r²SCAN+rVV10, shifted by a fit to the scale of the DFT code's r²SCAN. Only the shift depends on a structure that a learned potential relaxed."]}, "run_times": {"this_property": ["HSE06 single point with band energies, 2 runs (36 atoms, 12 k-points, bands at 9 k-points, spin-polarised): 34 to 36 min each on 16 vCPUs (AMD EPYC).", "PBEsol+U single point, 2 runs (36 atoms, 6 k-points, spin-polarised): 37 s to 2.0 min each on 4 vCPUs (AMD EPYC).", "PBEsol+U search for the lowest filling of the orbitals (36 atoms, 6 k-points, spin-polarised, light settings): 4.4 min on 4 vCPUs (AMD EPYC).", "Together these used 19 vCPU-hours."]}}